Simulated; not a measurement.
{"formula": "BaV2O6", "space_group": "P-31m", "property": "band gap", "method": {"name": "HSE06, without phonons or spin–orbit coupling, but for the values that name the coupling", "program": "dft", "known_error": "In our tests on 25 oxides of early transition metals to which it gave 2 to 4 eV, HSE06 missed the measured gap, mostly an edge of absorption, by 0.4 eV on average, and was usually too wide."}, "notes": ["HSE06's band edges were sought on its k-mesh, at points where the ground state's bands lie at or near their edges, and where its own levels pointed to a narrower gap. So a place that symmetry doesn't fix is usually taken from those bands, and is only rough.", "Coordinates of k are in the reciprocal axes of the conventional cell."], "structure": {"cell": {"a": 5.025, "c": 5.607}, "sites": [["Ba", "1a", 0, 0, 0], ["V", "2d", "1/3", "2/3", 0.5], ["O", "6k", 0.4213, 0, 0.3037]], "relaxed_in": "r²SCAN", "starting_structure": "a calculated one from the Alexandria database"}, "values": {"band_gap_eV": 2.85, "gap_type": "indirect", "valence_top_at": "Γ", "conduction_bottom_at": "near k = (0.66, −0.33, 0.12)", "least_direct_gap_eV": 3.12, "least_direct_gap_at": "near k = (0.66, −0.31, 0.12)", "band_gap_with_spin_orbit_eV": 2.84}, "ground_state": {"method": "r²SCAN", "program": "dft", "energy_above_hull_meV_per_atom": 94, "band_gap_eV": 1.84, "magnetic_order": "none"}, "notes_on_the_results": {"notes": ["The gap with spin–orbit coupling is HSE06's, less the 0.01 eV that the coupling takes from the gap in r²SCAN on this structure.", "The remaining notes are on the crystal's structure and ground state.", "The crystal lies 94 meV per atom above another structure of this formula, one from the Materials Project in space group C222."]}, "run_times": {"this_property": ["HSE06 single point with band energies (9 atoms, 81 k-points, bands at 6 k-points): 20 s on 16 vCPUs (AMD EPYC).", "r²SCAN+SOC single point with band energies (9 atoms, 81 k-points, with a search for the band edges over many further k-points): 7 s on 16 vCPUs (AMD EPYC).", "Together these used 7.2 vCPU-minutes.", "Of these, the runs added for a study of the band edges with spin–orbit coupling (methods run: r²SCAN+SOC) used 1.9 vCPU-minutes.", "A calculation may also rest on runs that weren't added for it."]}}